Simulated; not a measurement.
{"formula": "Sr3PbNiO6", "space_group": "R-3c", "property": "band gap and magnetic moments under pressure", "method": {"name": "r²SCAN+U (U = 2.4 eV on Ni), from cells of slightly less and more volume with the shape and atoms relaxed, at 0 K", "program": "dft", "known_error": "In our tests of r²SCAN on nine mostly stiff crystals without moments, the gap's dE/d ln V was on average 1.0 eV from the measured one and its dE/dP 7 meV per GPa, though a soft crystal's error per GPa can be many times that, and those tests say nothing of a magnet's slopes."}, "notes": ["The slopes leave out spin–orbit coupling, which can change them.", "The remaining notes are on the crystal's structure and ground state.", "In our tests on oxides of divalent Mn or Ni, the gap in r²SCAN with a U was mostly too narrow, by up to 1.8 eV.", "r²SCAN+U can choose the wrong magnetic order, or give one to a crystal that really has none."], "structure": {"cell": {"a": 9.711, "c": 11.369}, "sites": [["Sr", "18e", 0.3723, 0, 0.25], ["Pb", "6a", 0, 0, 0.25], ["Ni", "6b", 0, 0, 0], ["O", "36f", 0.0202, 0.1766, 0.3836]], "relaxed_in": "r²SCAN+U (U = 2.4 eV on Ni)", "starting_structure": "a calculated one from the Materials Project"}, "values": {"gap_slope_with_pressure_meV_per_GPa": 9.5, "gap_slope_with_log_volume_eV": -1.05, "least_direct_gap_slope_with_log_volume_eV": -1.29, "log_moment_slope_with_log_volume": 0.0, "hydrostatic_bulk_modulus_GPa": 110}, "ground_state": {"method": "r²SCAN+U", "program": "dft", "energy_above_hull_meV_per_atom": 0, "band_gap_eV": 1.25, "band_gap_with_spin_orbit_eV": 1.27, "magnetic_order": "antiferromagnetic"}, "notes_on_the_results": {"notes": ["With 2% less and more volume (steps of 0.02 in ln V), and the shape and atoms relaxed, in the same magnetic order, the pressure changes by +2.30 and −2.10 GPa, which is a bulk modulus of 110 GPa. Each 1% of volume changes a by 0.36% and c by 0.28%.", "The r²SCAN+U gap changes by +21 meV when squeezed and by −21 meV when stretched, so dE/d ln V is −1.05 eV and dE/dP is 9.5 meV per GPa.", "The least direct gap changes by +26 meV when squeezed and by −26 meV when stretched, so its dE/d ln V is −1.29 eV and its dE/dP is 11.7 meV per GPa.", "The integral of the spin density's size, which is 0.19 μB per atom, changes by 0.00% when squeezed and by 0.00% when stretched, so d ln m/d ln V is 0.00."]}, "run_times": {"this_property": ["r²SCAN+U relaxation in a fixed cell, 7 runs (44 atoms, 72 k-points, spin-polarised): from 65 s (1 step) to 1.8 min (5 steps) on 16 vCPUs (AMD EPYC), summing to 11 min.", "r²SCAN+U single point with band energies, 3 runs (44 atoms, 72 k-points, bands at 57 k-points, spin-polarised): 89 to 97 s each on 16 vCPUs (AMD EPYC), summing to 4.6 min.", "Together these used 4.1 vCPU-hours."]}}